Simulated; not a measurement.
{"formula": "La3Au4Ge4", "space_group": "Immm", "property": "surface energy and work function", "of": {"face": "(0 0 1)", "terminations": ["La, with 2 Au at 0.46 Å beneath it as cut", "LaGe2, with La at 1.98 Å beneath it as cut"]}, "method": {"name": "r²SCAN on a slab", "program": "dft", "known_error": "In our r²SCAN tests, work functions were 0.2 eV too low on average and up to 0.7 (37 faces of 16 crystals), and five elements' mean surface energies within 21% of measurement; compounds' are untested."}, "notes": ["The surface stress is rough: in our test on one face of a metal, it went from 0.8 to 1.9 N/m with the mesh and the thickness.", "The cut breaks 15.4 La–Ge (3.26 to 3.27 Å), 12.3 La–Au (3.61 Å), 6.2 Au–Ge (2.61 Å) and 3.1 La–La (3.95 Å) bonds per nm², for the two new faces together.", "The slab's two sides differ, so its energy and stress are their means, and any pair of numbers is in the order of the terminations.", "The slab is bare and stoichiometric. A learned potential (PET-OMat) chose its cut and starting positions, from which r²SCAN relaxed it, with its middle held. A reconstruction may have been missed, and no other thickness was tried.", "The values leave out spin–orbit coupling."], "caution": "The crystal's structure or ground state is in some doubt; see the notes after the results.", "values": {"mean_surface_energy_J_per_m2": 1.11, "work_function_eV": [2.67, 3.99], "mean_tensile_surface_stress_averaged_over_directions_N_per_m": 1.5, "outer_atoms_move_out_from_slab_middle_A": [{"La": -0.06}, {"Ge": 0.07, "La": -0.1}]}, "structure": {"cell": {"a": 4.539, "b": 7.157, "c": 14.991}, "sites": [["La", "2a", 0, 0, 0], ["La", "4j", 0.5, 0, 0.3682], ["Au", "8l", 0, 0.3056, 0.3372], ["Ge", "4h", 0, 0.1784, 0.5], ["Ge", "4i", 0, 0, 0.2173]], "relaxed_in": "r²SCAN", "starting_structure": "a guess, made by putting other elements into a known structure and scaling its cell", "slab": {"atoms": 22, "thickness_A": 15.0, "surface_cell": {"a": 4.54, "b": 7.16, "gamma": 90.0}}}, "ground_state": {"method": "r²SCAN", "program": "dft", "energy_above_hull_meV_per_atom": 41, "magnetic_order": "none"}, "notes_on_the_results": {"notes": ["Another cut of this face gives 1.15 J/m², as the mean of its two sides.", "The remaining notes are on the crystal's structure and ground state.", "The crystal lies 41 meV per atom above another structure of this formula, one from Alexandria in space group C2/m."]}, "run_times": {"this_property": ["The learned potential PET-OMat, first guess at the structure, which DFT may not use (11 atoms): 11 s on 4 vCPUs (AMD EPYC).", "The learned potential PET-OMat, screening and relaxations of candidate slabs, 3 runs (at most 112 atoms): from 64 s (1 face) to 5.6 min (13 faces) on 16 vCPUs, summing to 10 min.", "r²SCAN relaxation in a fixed cell, 4 runs (cell with vacuum): from 6.5 min (22 atoms, 48 k-points, 4 steps) to 23 min (55 atoms, 18 k-points, 8 steps) on 16 vCPUs (AMD EPYC), summing to 70 min.", "r²SCAN single point, 8 runs: from 86 s (11 atoms, 864 k-points) to 9.3 min (55 atoms, 32 k-points, cell with vacuum) on 16 vCPUs, summing to 33 min.", "Together these used 30 vCPU-hours.", "These runs were for 4 cuts of its faces together."]}}